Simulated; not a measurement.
{"formula": "MgTiPt2Sb2", "space_group": "I-42d", "property": "band gap under pressure", "method": {"name": "r²SCAN, from cells of slightly less and more volume with the shape and atoms relaxed, at 0 K", "program": "dft", "known_error": "In our tests of r²SCAN on nine mostly stiff crystals without moments, the gap's dE/d ln V was on average 1.0 eV from the measured one and its dE/dP 7 meV per GPa, though a soft crystal's error per GPa can be many times that."}, "notes": ["The slopes leave out spin–orbit coupling, which can change them."], "caution": "Some of these results are doubtful; see the notes after them.", "values": {"gap_slope_with_pressure_meV_per_GPa": null, "gap_slope_with_log_volume_eV": null, "least_direct_gap_slope_with_log_volume_eV": null, "hydrostatic_bulk_modulus_GPa": 127}, "structure": {"cell": {"a": 6.231, "c": 12.527}, "sites": [["Mg", "4a", 0, 0, 0], ["Ti", "4b", 0, 0, 0.5], ["Pt", "8d", 0.2706, 0.25, 0.125], ["Sb", "8c", 0, 0, 0.2441]], "relaxed_in": "r²SCAN", "starting_structure": "a calculated one from the Open Quantum Materials Database"}, "ground_state": {"method": "r²SCAN", "program": "dft", "energy_above_hull_meV_per_atom": 0, "band_gap_eV": 0.79, "band_gap_with_spin_orbit_eV": 0.7, "magnetic_order": "none"}, "notes_on_the_results": {"notes": ["With 2% less and more volume (steps of 0.02 in ln V), and the shape and atoms relaxed, the pressure changes by +2.67 and −2.41 GPa, which is a bulk modulus of 127 GPa. Each 1% of volume changes a by 0.34% and c by 0.33%.", "The r²SCAN gap changes by +45 meV when squeezed and by −96 meV when stretched. Those make no single slope. The squeezed side alone gives a dE/d ln V of −2.24 eV and the stretched side −4.80, and neither counts as a result.", "The least direct gap changes by +74 meV when squeezed and by −116 meV when stretched. Those make no single slope. The squeezed side alone gives a dE/d ln V of −3.69 eV and the stretched side −5.80, and neither counts as a result.", "The remaining notes are on the crystal's structure and ground state.", "Without spin–orbit coupling, a narrow gap in r²SCAN of a compound of Sb, Te, Hg or Tl can be too wide as well as too narrow."]}, "run_times": {"this_property": ["r²SCAN relaxation in a fixed cell, 5 runs (12 atoms, 147 k-points): from 5 s (2 steps) to 8 s (3 steps) on 16 vCPUs (AMD EPYC), summing to 35 s.", "r²SCAN single point with band energies, 3 runs (12 atoms, 5×5×5 k-mesh): from 56 s (bands at 33 k-points) to 58 s (bands at 32 k-points) on 4 vCPUs (Intel Xeon), summing to 2.9 min.", "Together these used 21 vCPU-minutes."]}}